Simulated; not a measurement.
{"formula": "YZnPO", "space_group": "R-3m", "property": "point defect", "of": {"defect": "Zr on Y's site"}, "method": {"name": "HSE06 supercell at one k-point, with the atoms held where r²SCAN left them after a search in PBEsol, and corrected for its size", "program": "VASP 6.6.1, with our DFT code for the band gap and the permittivities, and pydefect 0.10.1 for the correction", "known_error": "Twenty donors' levels were 0.13 eV from measured ones on average, but the eight deeper than 0.1 eV were 0.3 off and the worst 1.2."}, "notes": ["Charges from +1 to −3 were calculated, in a supercell of 56 atoms whose images lie 10.3 Å apart. There, at one mean-value k-point, away from Γ, VASP relaxed 20 defect structures with PBEsol, and then, with r²SCAN, the best at each charge that the defect held. A relaxation stops, often at its first step in the second functional, once it is predicted to gain under 4 meV more in the first or 8 meV in the second, and that gain is counted. One that runs out of steps may have up to 50 meV left. The size correction (after Kumagai and Oba) uses a static permittivity of 16 to 21 by axis.", "VASP then ran HSE06 on five of the defect's structures and on the perfect cell, with the atoms held. Those are the states that were stable in r²SCAN or might become so, with any other spin that lay lowest in PBEsol but that neither of the two could hold, and the hybrid hasn't tested any other charge. The valence-band top is the perfect cell's highest level, moved by r²SCAN's step from its k-point to the true top, and the gap of 2.0 eV is HSE06's by our DFT code.", "Where Zr has a partly filled d or f shell, its levels are less sure, since its structures and spins come from semilocal functionals, and a hybrid too can misplace such a shell.", "Only the nearest neighbours are listed, so longer bonds may be left out.", "The remaining notes are on the crystal's structure and ground state.", "The gap in r²SCAN is typically 20 to 30% too narrow, by our tests."], "caution": "Some of these results are doubtful; see the notes after them.", "structure": {"cell": {"a": 3.875, "c": 30.299}, "sites": [["Y", "6c", 0, 0, 0.1203], ["Zn", "6c", 0, 0, 0.3037], ["P", "6c", 0, 0, 0.3877], ["O", "6c", 0, 0, 0.1945]], "relaxed_in": "r²SCAN", "starting_structure": "a calculated one from the Materials Project"}, "values": {"host_band_gap_eV": 2.04, "stable_charges": [1, 0, -1], "transition_levels": [{"charges": "+1/0", "above_valence_band_eV": 1.64, "below_conduction_band_eV": 0.41}, {"charges": "0/-1", "above_valence_band_eV": 1.71, "below_conduction_band_eV": 0.33}]}, "ground_state": {"method": "r²SCAN", "program": "our DFT code", "energy_above_hull_meV_per_atom": 0, "magnetic_order": "none"}, "notes_on_the_results": {"notes": ["As the Fermi level rises through the gap, the defect's charge goes from +1 to 0, then −1. (+1/0) lies 1.64 eV above the valence-band top and 0.41 eV below the conduction-band bottom. (0/−1) lies 1.71 eV above the valence-band top and 0.33 eV below the conduction-band bottom.", "Counting from the valence-band top, the study from r²SCAN's energies, in the same gap, has (+1/0) at 1.55 eV; (0/−1) at 1.75 eV. That study's energy at a charge of 0 isn't plain r²SCAN's, whose self-interaction tends to spread a carrier. The trapped electron's energy is taken from its orbital, as calculated in the same structure without that carrier. Not all of that study's levels are settled.", "At a charge of +1, it has 4 O at 2.11 Å and 3 P at 3.01 Å, where Y had 4 O at 2.25 to 2.31 Å and 3 P at 3.00 Å. At a charge of 0, with one unpaired electron and 55% of the atoms' spin on one Zr, it has 4 O at 2.14 to 2.33 Å and 3 P at 2.85 to 3.10 Å, where Y had 4 O at 2.25 to 2.31 Å and 3 P at 3.00 Å. At a charge of −1, it has 4 O at 2.12 to 2.62 Å and 3 P at 2.79 to 3.18 Å, where Y had 4 O at 2.25 to 2.31 Å and 3 P at 3.00 Å, and lies 0.4 Å off the site.", "With self-interaction taken out, the study in r²SCAN traps an electron 0.49 eV from the conduction-band bottom, at a charge of 0. Methods can differ by half an eV or more on such a carrier, even on one structure.", "The charge 0 is stable by only 0.04 eV, which is within this method's error, so it may not be stable at all.", "The remaining notes are on the crystal's structure and ground state.", "Learned potentials relaxed some other structures of this formula and put them higher, and DFT didn't calculate them, so one may still be lower."]}, "run_times": {"this_property": ["Our DFT code, r²SCAN single point (8 atoms, 100 k-points): 6 s on 4 vCPUs (AMD EPYC).", "Our DFT code, HSE06 single point with band energies (8 atoms, 100 k-points, bands at 2 k-points): 32 s on 16 vCPUs (AMD EPYC).", "Our DFT code, r²SCAN single point with band energies (8 atoms, 169 k-points, bands at 4 k-points): 7 s on 4 vCPUs (AMD EPYC).", "Our DFT code, r²SCAN DFPT Γ-point phonons, permittivity and Born charges with their ground state (8 atoms, 121 k-points, further k-points of its own for the field's response): 25 s on 16 vCPUs (AMD EPYC).", "pydefect, finite-size charge corrections, 30 runs: 2 to 3 s each on 4 vCPUs (AMD EPYC), summing to 81 s.", "Its runs, timed or not, include those on the perfect crystal, and the semilocal search for the defect's structures."]}}